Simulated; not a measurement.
{"molecule": "Ir(allyl)(CO)3", "what": "How (allyl)tricarbonyliridium ionises, takes up an electron and breaks into ions, in the gas", "formula": "C6H5IrO3", "ligands": {"allyl": "allyl", "CO": "carbonyl"}, "about": "Each species is calculated as one molecule in vacuum, in its lowest form found. Molecules are chosen to fill series, and some have never been made.", "series": ["The ions of M(allyl)(CO)3, in the gas", "The ions of Ir(CO)3X, in the gas", "The ions of Ir(allyl)(CO)ₙ, in the gas", "Ions by the loss of allyl from M(allyl)(CO)3, in the gas", "Ions by the loss of X from Ir(CO)3X, in the gas", "Ions by the loss of allyl from Ir(allyl)(CO)ₙ, in the gas", "Ions by the loss of CO from M(allyl)(CO)3, in the gas", "Ions by the loss of CO from Ir(CO)3X, in the gas", "Ions by the loss of CO from Ir(allyl)(CO)ₙ, in the gas"], "method": {"program": "PySCF 2.15.1, with density fitting. Our own code converges most of its orbitals, by direct minimisation, moves the atoms, and does some of its sums in a faster order.", "structures": "Relaxed in ωB97X-D3(BJ) and def2-TZVP (def2-SVP on C and H past 12 atoms), with core potentials beyond Kr, and with diffuse s and p functions for an anion. Differences of its forces gave the harmonic vibrations. Hirshfeld's charges and spins rest on spherical, spin-restricted Hartree–Fock atoms in their ground configurations, with fractional fillings.", "search": "A neutral's shapes, conformers and spins were searched with the learned potential OrbMol-v2, and then with DFT. Each ion was relaxed in its likely spins, first in def2-SVP, from the neutral's structure, from forms that the potential proposed and, with up to 8 atoms, from stretched and bent ones. It's the lowest form that any start reached, even if its bonds changed. Other isomers weren't searched for, and may lie lower.", "energies": "Differences of single points on those structures, with all electrons and scalar relativity (X2C), in x2c-TZVPPall with diffuse s, p and d functions (on H, x2c-TZVPall with a diffuse s). Each electronic state is the lowest found in ωB97X-D3(BJ), and the other methods start from it. Open shells are unrestricted, and so is a singlet where that was found to lower it. The main method is ωB97M-V, whose VV10 term is added after convergence, and B2GP-PLYP is a double hybrid. Each species has the spin that is lowest in ωB97M-V, unless all three other functionals put another lower. PBE0, and r²SCAN more so, tend to spread a hole or an extra electron too widely, which makes such ions too stable. An anion counts only if it holds its electron, in ωB97M-V and at its own structure, since the energy of one that doesn't depends on the basis.", "shared_terms": "Every method's value includes the same spin–orbit shift, from two-component X2C with Boettger's screening, in a split-valence basis, with 30% exact and 70% non-collinear Slater exchange, whose spin part is scaled where a transition metal's spin would otherwise change. In tests that scaling itself lowered a state by up to 0.14 eV (2% of an ionisation energy), and which states had it isn't recorded. The shift can also miss much of a degenerate level's lowering, which matters most in small radicals of heavy metals. Adiabatic values and thresholds are for 0 K, with the same unscaled zero-point energies. Vertical ones have none. An affinity is positive where the anion lies below the neutral.", "neutrals_whose_search_was_refined_in_PBE0-D3(BJ)_in_dft": ["Ir(allyl)(CO)3", "Ir(CO)3", "allyl", "Ir(allyl)(CO)2", "CO"]}, "checks_against_measurements": ["On 24 measured vertical ionisation energies of transition metals' compounds (d⁰ and d¹⁰ halides and oxides, metallocenes and two carbonyls), ωB97M-V is off by a mean of 0.22 eV (2.3%), which passes the limit of 5% that was set beforehand, as do its trends. It had no case like this one, so this counts as unchecked.", "On 23 measured adiabatic ionisation energies of transition metals' compounds (small oxides, carbonyls, Cp compounds and three monofluorides), ωB97M-V is off by a mean of 0.22 eV (2.9%), which passes the limit of 5% that was set beforehand, as do its trends. It had no case like this one, so this counts as unchecked.", "On 36 measured adiabatic electron affinities of transition metals' compounds (mostly oxides and carbonyls, with only two halides), ωB97M-V is off by a mean of 0.20 eV (9.8%), which passes the limit of 12% that was set beforehand, as do its trends. It had no case like this one, so this counts as unchecked.", "On 14 measured vertical detachment energies (two thirds of them of metal halides' closed-shell anions), ωB97M-V is off by a mean of 0.13 eV (2.7%), but that is too few to judge. It gave no value for 1 more. Its mean signed error is -2.0%, and its largest is 0.22 eV. Its differences between related molecules are 17% off, and 5 of the 5 that are clearly not zero have the right sign. The other methods' mean errors are PBE0-D3(BJ) 11.1% on 14, r²SCAN-D4 15.0% on 14, B2GP-PLYP-D3(BJ) 5.4% on 14, CCSD(T) 1.2% on 14.", "On 16 measured thresholds of dissociative ionisation (of halomethanes, three hydrides and three carbonyls), ωB97M-V is off by a mean of 0.25 eV (2.1%), which passes the limit of 3% that was set beforehand, as do its trends. It had no case like this one, so this counts as unchecked.", "Vertical affinities and the other thresholds have no check of their own."], "check_of_the_search": "120 of these molecules, of up to 25 atoms, were drawn at random and calculated again from other starts, with twice the search. Of 63 main-group ones, 59 kept their ionisation energies and adiabatic affinity within 0.05 eV (about 0.5% of an ionisation energy), and in 1 a value changed by over 0.2 eV or only one search found the ion. Of 57 with a transition metal, 54 kept their ionisation energies and adiabatic affinity within 0.05 eV (about 0.5% of an ionisation energy), and in none a value changed by over 0.2 eV or only one search found the ion.", "check_in_a_second_code": "Psi4 1.11 repeated ωB97M-V's single points for 56 small molecules drawn at random, from its own first guess and with no search for the electronic state. Of 99 adiabatic ionisation energies and affinities, 88 agree within 0.02 eV (about 0.2% of an ionisation energy, or 1% of an affinity), and 9 differ by over 0.1 eV. In 8 of those Psi4's total energies are the higher, as they would be if it stopped in a higher state. The median difference is 0.3 meV. ", "doubts": ["Some of these results are doubtful; see the notes after them."], "ionisation": {"vertical_ionisation_energy": {"eV": {"ωB97M-V": 8.13, "PBE0-D3(BJ)": 8.2, "r²SCAN-D4": 8.21, "B2GP-PLYP-D3(BJ)": 8.36}, "agreement": "They agree on its sign, and span 0.23 eV (3% of ωB97M-V's).", "of_which_eV": {"spin–orbit": -0.03}}, "adiabatic_ionisation_energy": {"eV": {"ωB97M-V": 7.46, "PBE0-D3(BJ)": 7.61, "r²SCAN-D4": 7.69, "B2GP-PLYP-D3(BJ)": 7.76}, "agreement": "They agree on its sign, and span 0.30 eV (4% of ωB97M-V's).", "of_which_eV": {"zero-point": 0.01, "spin–orbit": -0.01}}, "the_ion's_relaxation_from_the_neutral's_structure_in_ωB97M-V_eV": -0.69, "the_orbital_that_is_emptied_in_ωB97M-V": {"percent_on": {"Ir 5d": 45, "C 2p": 26, "C 2s": 12, "O 2p": 8, "beyond the free atoms' filled and partly filled shells": 5}, "rms_radius_Å": 1.8, "without_that_electron_it_is_a": "doublet"}}, "attachment": {"adiabatic_electron_affinity": {"the_ion_is": "rearranged", "eV": {"ωB97M-V": 0.65, "PBE0-D3(BJ)": 0.81, "r²SCAN-D4": 0.93, "B2GP-PLYP-D3(BJ)": 0.62}, "agreement": "They agree on its sign, and span 0.31 eV (48% of ωB97M-V's).", "of_which_eV": {"zero-point": 0.07, "spin–orbit": -0.05}}, "anion's_vertical_detachment_energy": {"the_ion_is": "rearranged", "eV": {"ωB97M-V": 1.49, "PBE0-D3(BJ)": 1.62, "r²SCAN-D4": 1.67, "B2GP-PLYP-D3(BJ)": 1.43}, "agreement": "They agree on its sign, and span 0.24 eV (16% of ωB97M-V's).", "of_which_eV": {"spin–orbit": 0.01}}, "the_extra_electron's_orbital_in_the_relaxed_anion_in_ωB97M-V": {"percent_on": {"C 2p": 63, "O 2p": 23, "beyond the free atoms' filled and partly filled shells": 10}, "rms_radius_Å": 2.4, "without_that_electron_it_is_a": "singlet"}, "notes": ["At the neutral's structure, Ir(allyl)(CO)3⁻ isn't bound in these calculations, so no vertical affinity is given.", "Ir(allyl)(CO)3⁻ has 1 stretched or broken Ir–C bond (4.01 Å).", "A spectrum is unlikely to show the adiabatic value, since that form is so unlike the neutral, and a barrier may lie between them."]}, "breaking": {"a_threshold_is": "The least energy that an electron has to bring, for two parts at rest in their lowest forms. An ion can appear later than that, since no barrier or rate of breaking is calculated, and attachment happens only at the molecule's resonances, which aren't calculated either. A negative threshold means that the step gives out energy. To break a bond into neutrals or an ion pair, an electron usually has to excite the molecule first, which can take several eV more than the energy given. Only the breaks that are listed were calculated, and another, such as one within a ligand or the loss of H2 or HX, may need less.", "breaks": [{"parts": [{"species": "Ir(CO)3", "name": "tricarbonyliridium", "spins": {"Ir(CO)3": "doublet", "Ir(CO)3⁺": "singlet", "Ir(CO)3⁻": "singlet"}, "in_ωB97M-V_eV": {"adiabatic ionisation energy": 7.53, "adiabatic electron affinity": 2.43}}, {"species": "allyl", "name": "allyl radical", "spins": {"allyl": "doublet", "allyl⁺": "singlet", "allyl⁻": "singlet"}, "in_ωB97M-V_eV": {"adiabatic ionisation energy": 8.01, "adiabatic electron affinity": 0.49}}], "thresholds": [{"bond dissociation energy at 0 K": "Ir(allyl)(CO)3 → Ir(CO)3 + allyl", "eV": {"ωB97M-V": 2.91, "PBE0-D3(BJ)": 2.79, "r²SCAN-D4": 2.62, "B2GP-PLYP-D3(BJ)": 3.06}, "agreement": "They agree on its sign, and span 0.44 eV (15% of ωB97M-V's).", "of_which_eV": {"zero-point": -0.17, "spin–orbit": 0.06}}, {"dissociative ionisation": "e⁻ + Ir(allyl)(CO)3 → Ir(CO)3⁺ + allyl + 2 e⁻", "eV": {"ωB97M-V": 10.44, "PBE0-D3(BJ)": 10.56, "r²SCAN-D4": 10.58, "B2GP-PLYP-D3(BJ)": 10.8}, "agreement": "They agree on its sign, and span 0.36 eV (3% of ωB97M-V's).", "of_which_eV": {"zero-point": -0.13, "spin–orbit": 0.07}, "dissociation_energy_of_Ir(allyl)(CO)3⁺_into_these_in_ωB97M-V_eV": 2.98}, {"dissociative ionisation": "e⁻ + Ir(allyl)(CO)3 → Ir(CO)3 + allyl⁺ + 2 e⁻", "eV": {"ωB97M-V": 10.92, "PBE0-D3(BJ)": 10.98, "r²SCAN-D4": 10.93, "B2GP-PLYP-D3(BJ)": 11.03}, "agreement": "They agree on its sign, and span 0.11 eV (1% of ωB97M-V's).", "of_which_eV": {"zero-point": -0.11, "spin–orbit": 0.06}, "dissociation_energy_of_Ir(allyl)(CO)3⁺_into_these_in_ωB97M-V_eV": 3.45}, {"dissociative attachment": "e⁻ + Ir(allyl)(CO)3 → Ir(CO)3⁻ + allyl", "eV": {"ωB97M-V": 0.47, "PBE0-D3(BJ)": 0.2, "r²SCAN-D4": -0.09, "B2GP-PLYP-D3(BJ)": 0.28}, "agreement": "They disagree on its sign, and span 0.56 eV (119% of ωB97M-V's).", "of_which_eV": {"zero-point": -0.2, "spin–orbit": 0.06}, "dissociation_energy_of_Ir(allyl)(CO)3⁻_into_these_in_ωB97M-V_eV": 1.12}, {"dissociative attachment": "e⁻ + Ir(allyl)(CO)3 → Ir(CO)3 + allyl⁻", "eV": {"ωB97M-V": 2.42, "PBE0-D3(BJ)": 2.39, "r²SCAN-D4": 2.29, "B2GP-PLYP-D3(BJ)": 2.59}, "agreement": "They agree on its sign, and span 0.30 eV (12% of ωB97M-V's).", "of_which_eV": {"zero-point": -0.25, "spin–orbit": 0.06}, "dissociation_energy_of_Ir(allyl)(CO)3⁻_into_these_in_ωB97M-V_eV": 3.07}, {"ion pair": "e⁻ + Ir(allyl)(CO)3 → Ir(CO)3⁻ + allyl⁺ + e⁻", "eV": {"ωB97M-V": 8.48, "PBE0-D3(BJ)": 8.39, "r²SCAN-D4": 8.21, "B2GP-PLYP-D3(BJ)": 8.25}, "agreement": "They agree on its sign, and span 0.27 eV (3% of ωB97M-V's).", "of_which_eV": {"zero-point": -0.13, "spin–orbit": 0.06}}]}, {"parts": [{"species": "Ir(allyl)(CO)2", "name": "(allyl)dicarbonyliridium", "spins": {"Ir(allyl)(CO)2": "singlet", "Ir(allyl)(CO)2⁺": "doublet", "Ir(allyl)(CO)2⁻": "doublet"}, "in_ωB97M-V_eV": {"adiabatic ionisation energy": 7.83, "adiabatic electron affinity": 0.55}}, {"species": "CO", "name": "carbon monoxide", "spins": {"CO": "singlet", "CO⁺": "doublet"}, "in_ωB97M-V_eV": {"adiabatic ionisation energy": 14.21}, "notes": ["No form of CO⁻ was found that holds its electron and lies less than 1 eV above CO, in ωB97X-D3(BJ) and without zero-point energy."]}], "thresholds": [{"bond dissociation energy at 0 K": "Ir(allyl)(CO)3 → Ir(allyl)(CO)2 + CO", "eV": {"ωB97M-V": 0.75, "PBE0-D3(BJ)": 0.96, "r²SCAN-D4": 1.03, "B2GP-PLYP-D3(BJ)": 0.91}, "agreement": "They agree on its sign, and span 0.28 eV (37% of ωB97M-V's).", "of_which_eV": {"zero-point": -0.09, "spin–orbit": 0.08}}, {"dissociative ionisation": "e⁻ + Ir(allyl)(CO)3 → Ir(allyl)(CO)2⁺ + CO + 2 e⁻", "eV": {"ωB97M-V": 8.58, "PBE0-D3(BJ)": 9.0, "r²SCAN-D4": 9.2, "B2GP-PLYP-D3(BJ)": 9.17}, "agreement": "They agree on its sign, and span 0.62 eV (7% of ωB97M-V's).", "of_which_eV": {"zero-point": -0.08, "spin–orbit": -0.06}, "dissociation_energy_of_Ir(allyl)(CO)3⁺_into_these_in_ωB97M-V_eV": 1.12}, {"dissociative ionisation": "e⁻ + Ir(allyl)(CO)3 → Ir(allyl)(CO)2 + CO⁺ + 2 e⁻", "eV": {"ωB97M-V": 14.97, "PBE0-D3(BJ)": 14.94, "r²SCAN-D4": 14.86, "B2GP-PLYP-D3(BJ)": 14.94}, "agreement": "They agree on its sign, and span 0.11 eV (1% of ωB97M-V's).", "of_which_eV": {"zero-point": -0.09, "spin–orbit": 0.08}, "dissociation_energy_of_Ir(allyl)(CO)3⁺_into_these_in_ωB97M-V_eV": 7.5}, {"dissociative attachment": "e⁻ + Ir(allyl)(CO)3 → Ir(allyl)(CO)2⁻ + CO", "eV": {"ωB97M-V": 0.2, "PBE0-D3(BJ)": 0.26, "r²SCAN-D4": 0.23, "B2GP-PLYP-D3(BJ)": 0.31}, "agreement": "They agree on its sign, and span 0.11 eV (55% of ωB97M-V's).", "of_which_eV": {"zero-point": -0.16, "spin–orbit": 0.06}, "dissociation_energy_of_Ir(allyl)(CO)3⁻_into_these_in_ωB97M-V_eV": 0.85}, {"ion pair": "e⁻ + Ir(allyl)(CO)3 → Ir(allyl)(CO)2⁻ + CO⁺ + e⁻", "eV": {"ωB97M-V": 14.42, "PBE0-D3(BJ)": 14.24, "r²SCAN-D4": 14.06, "B2GP-PLYP-D3(BJ)": 14.33}, "agreement": "They agree on its sign, and span 0.36 eV (2% of ωB97M-V's).", "of_which_eV": {"zero-point": -0.15, "spin–orbit": 0.06}}]}], "notes": ["In ωB97M-V the lowest dissociative ionisation here is e⁻ + Ir(allyl)(CO)3 → Ir(allyl)(CO)2⁺ + CO + 2 e⁻, at 8.58 eV. It's the lowest in the other methods too.", "In ωB97M-V the lowest dissociative attachment here is e⁻ + Ir(allyl)(CO)3 → Ir(allyl)(CO)2⁻ + CO, at 0.20 eV. Another is lower in PBE0-D3(BJ), r²SCAN-D4 and B2GP-PLYP-D3(BJ)."]}, "structures": [{"species": "Ir(allyl)(CO)3", "spin": "singlet", "in_ωB97X-D3(BJ)": {"parts": [{"part": "Ir", "count": 1, "Hirshfeld_charge_e": 0.07}, {"part": "allyl", "count": 1, "distances_Å": {"Ir–C": [2.132, 2.186, 2.187]}, "Hirshfeld_charge_e": -0.05}, {"part": "CO", "count": 2, "distances_Å": {"Ir–C": 1.924}, "Hirshfeld_charge_e": -0.01}, {"part": "CO", "count": 1, "distances_Å": {"Ir–C": 1.966}, "Hirshfeld_charge_e": 0.0}], "angles_degrees": {"C–Ir–C": [95, 107], "C–Ir–allyl": [107, 119, 120]}, "zero_point_energy_eV": 2.637, "atoms_Å": "Ir 0.000 0.000 0.000; C -0.278 1.449 -1.613; C 0.469 0.306 -2.057; C -0.265 -0.925 -1.964; H 0.236 2.413 -1.541; H -1.334 1.522 -1.893; H 1.527 0.351 -2.326; H 0.258 -1.864 -2.172; H -1.321 -0.925 -2.253; C 0.906 1.266 1.130; O 1.442 2.048 1.769; C 0.916 -1.530 0.721; O 1.458 -2.458 1.110; C -1.869 -0.097 0.602; O -2.953 -0.152 0.952"}}, {"species": "Ir(allyl)(CO)3⁺", "spin": "doublet", "⟨S²⟩_in_ωB97M-V": 0.75, "starts_relaxed": {"by the learned potential": 28, "by DFT": 3}, "in_ωB97X-D3(BJ)": {"parts": [{"part": "Ir", "count": 1, "Hirshfeld_charge_e": 0.23, "Hirshfeld_spin": 0.68}, {"part": "allyl", "count": 1, "distances_Å": {"Ir–C": [2.188, 2.219, 2.219]}, "Hirshfeld_charge_e": 0.26, "Hirshfeld_spin": 0.09}, {"part": "CO", "count": 2, "distances_Å": {"Ir–C": 1.976}, "Hirshfeld_charge_e": 0.16, "Hirshfeld_spin": 0.06}, {"part": "CO", "count": 1, "distances_Å": {"Ir–C": 1.974}, "Hirshfeld_charge_e": 0.18, "Hirshfeld_spin": 0.1}], "angles_degrees": {"C–Ir–C": [97, 98], "C–Ir–allyl": [100, 128]}, "zero_point_energy_eV": 2.645, "atoms_Å": "Ir 0.000 0.000 0.000; C -0.512 1.466 -1.586; C 0.084 0.312 -2.164; C -0.512 -0.957 -1.935; H 0.039 2.410 -1.622; H -1.602 1.567 -1.581; H 1.125 0.362 -2.509; H 0.038 -1.853 -2.237; H -1.602 -1.056 -1.960; C 0.636 1.316 1.330; O 0.985 2.093 2.069; C 0.632 -1.640 0.903; O 0.977 -2.595 1.394; C -1.864 -0.090 0.645; O -2.936 -0.136 0.991"}}, {"species": "Ir(allyl)(CO)3⁻", "spin": "doublet", "⟨S²⟩_in_ωB97M-V": 0.77, "starts_relaxed": {"by the learned potential": 24, "by DFT": 3}, "in_ωB97X-D3(BJ)": {"parts": [{"part": "Ir", "count": 1, "Hirshfeld_charge_e": -0.1, "Hirshfeld_spin": 0.12}, {"part": "allyl", "count": 1, "distances_Å": {"Ir–C": [2.185, 3.026, 4.008]}, "Hirshfeld_charge_e": -0.35, "Hirshfeld_spin": 0.06}, {"part": "CO", "count": 1, "distances_Å": {"Ir–C": 1.908}, "Hirshfeld_charge_e": -0.2, "Hirshfeld_spin": 0.36}, {"part": "CO", "count": 1, "distances_Å": {"Ir–C": 1.877}, "Hirshfeld_charge_e": -0.16, "Hirshfeld_spin": 0.12}, {"part": "CO", "count": 1, "distances_Å": {"Ir–C": 1.909}, "Hirshfeld_charge_e": -0.18, "Hirshfeld_spin": 0.34}], "angles_degrees": {"C–Ir–C": [95, 170], "C–Ir–allyl": [76, 97, 152]}, "zero_point_energy_eV": 2.565, "atoms_Å": "Ir 0.000 0.000 0.000; C -0.514 1.042 -1.851; C -0.081 0.224 -3.017; C -0.874 -0.425 -3.888; H -0.001 2.018 -1.872; H -1.596 1.246 -1.905; H 1.007 0.125 -3.146; H -1.966 -0.390 -3.797; H -0.457 -1.045 -4.690; C 1.487 1.193 0.095; O 2.389 1.932 0.089; C 0.496 -0.994 1.513; O 0.807 -1.619 2.437; C -1.626 -0.953 -0.305; O -2.614 -1.512 -0.560"}}], "notes_on_the_results": {"doubts": ["ωB97M-V lies 0.42 eV outside the other functionals' range for e⁻ + Ir(allyl)(CO)3 → Ir(allyl)(CO)2⁺ + CO + 2 e⁻, so the main value is unsure. In smaller compounds of transition metals where it did so, CCSD(T) usually lay towards the others."]}, "run_times": ["ωB97X-D3(BJ) relaxations of a neutral species, with its vibrations, and its single points in four functionals and with spin–orbit coupling, and its ions at that structure, its Hartree–Fock orbitals and its dipole in small fields, in PySCF (15 atoms): 932 s on 16 vCPUs (AMD EPYC).", "search over the ions' shapes, conformers and spins, with the learned potential OrbMol-v2, 4 runs (7 to 15 atoms): 38 to 79 s each on 4 vCPUs (AMD EPYC, Intel Xeon).", "ωB97X-D3(BJ) relaxations of a cation, with its vibrations, and its single points in four functionals and with spin–orbit coupling, in PySCF (15 atoms): 838 s on 16 vCPUs (Intel Xeon).", "ωB97X-D3(BJ) relaxations of an anion, with its vibrations, and its single points in four functionals and with spin–orbit coupling, in PySCF (15 atoms): 1,335 s on 16 vCPUs (Intel Xeon).", "ωB97X-D3(BJ) relaxations of a neutral species, with its vibrations, and its single points in four functionals and with spin–orbit coupling, and its ions at that structure, its Hartree–Fock orbitals and its dipole in small fields, in PySCF, 2 runs (7 to 13 atoms): 1,010 to 1,108 s each on 8 vCPUs (AMD EPYC).", "ωB97X-D3(BJ) relaxations of a cation, with its vibrations, and its single points in four functionals and with spin–orbit coupling, in PySCF, 2 runs (7 to 13 atoms): 483 to 946 s each on 8 vCPUs (AMD EPYC).", "ωB97X-D3(BJ) relaxations of an anion, with its vibrations, and its single points in four functionals and with spin–orbit coupling, in PySCF, 2 runs (7 to 13 atoms): 728 to 1,092 s each on 8 vCPUs (AMD EPYC, Intel Xeon).", "ωB97X-D3(BJ) relaxations of a neutral species, with its vibrations, and its single points in four functionals and with spin–orbit coupling, and its ions at that structure, its Hartree–Fock orbitals and its dipole in small fields, in PySCF, 2 runs (2 to 8 atoms): 21 to 275 s each on 4 vCPUs (AMD EPYC).", "ωB97X-D3(BJ) relaxations of a cation, with its vibrations, and its single points in four functionals and with spin–orbit coupling, in PySCF, 2 runs (2 to 8 atoms): 26 to 130 s each on 4 vCPUs (AMD EPYC).", "ωB97X-D3(BJ) relaxations of an anion, with its vibrations, and its single points in four functionals and with spin–orbit coupling, in PySCF (8 atoms): 205 s on 4 vCPUs (AMD EPYC).", "ωB97X-D3(BJ) relaxations of an anion, in PySCF (2 atoms): 14 s on 4 vCPUs (AMD EPYC)."]}